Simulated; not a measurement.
{"conductor": "RuAl (CsCl type)", "boundary": "Σ3 (111)[1-10] symmetric tilt boundary", "disorientation_deg": 60.0, "guest": "Cu in place of Ru", "series": ["The resistance that guests add to the Σ3 (111)[1-10] symmetric tilt boundary of RuAl (CsCl type)", "The resistance that Cu adds to conductors' grain boundaries"], "method": "Landauer transmission at zero bias between two semi-infinite perfect crystals, from plane-wave PAW DFT in our DFT code, in r²SCAN, PBEsol and LAK (the meta-GGA of Lebeda, Aschebrock and Kümmel), all on one structure. The junction's potential comes from a slab of 55 atoms, with about 15 Å or more of each crystal, k-points that span 38 Å or more, a Gaussian smearing of 0.1 eV and no search for lower electronic states. Each crystal's potential comes from a bulk run of its own. The plane waves fade out smoothly around 450 eV in r²SCAN, 360 eV in PBEsol and 570 eV in LAK. The conductance per area, G, is averaged over the electrons' energies at 300 K, with the atoms at rest, and is summed over 1,294 inequivalent k-points in r²SCAN, which the program refined. With G₁ and G₂ the perfect crystals' ballistic conductances, the specific resistance is 1/G − (1/G₁ + 1/G₂)/2, a formula that takes the arriving electrons' directions to be randomised. 1 fΩ m² is 10⁻¹⁵ Ω m². Those sizes and methods are of the cell with 6.49 guests per nm². The clean boundary has the same cutoffs, in its own repeat.", "structure_found_by": "The clean boundary is flat, ordered and at 0 K. 1,140 trials on interatomic potentials, ranked by the learned potential PET-MAD, proposed its forms, at the crystal's own composition. r²SCAN relaxed the best in a periodic bicrystal, whose boundaries are about 12 Å apart, and this is the lowest that ended soundly, or the simplest that ties with it. It was then set between two perfect crystals at r²SCAN's lattice, which were held at the offset of that bicrystal's grains, and r²SCAN relaxed the 19 Å between them again, in a slab with about 7 Å or more of each. At 1.62 guests per nm², a learned potential proposed the guest's sites, r²SCAN relaxed 2 of them, and the lowest sound one was taken. Each denser cell starts from that site in a smaller repeat, with no new search, so it needn't be the lowest form at its coverage, and whether it would form wasn't calculated. Every cell was relaxed as a bicrystal with guests at one of its two boundaries, whose grains could part and slide, and then between perfect crystals as the clean one was. The guests are an ordered array, and not a random one. The dilute guest had no moment over 0.1 μB, so no cell has spin.", "tests": "On 15 ordered grain boundaries in 11 conductors, 25 Å of each crystal in the slab changed the resistance by at most 0.5%. Relaxing a region about 10 Å thicker around each of those boundaries changed its resistance by at most 2%. As a second code, SIESTA with TBtrans repeated 200 of our smaller ordered boundaries in PBEsol, on the same structures and by the same formula. Of those, 95 had a guest, and 183 were drawn at random. It gave no result on 2 more. Our DFT code's whole resistance differed from SIESTA's by a median 1.3%, and by at most 20%. In seven null tests, in which the guest was the host's own atom in a shaken supercell, the resistance came within 1.5% of the clean boundary's, and our margin for a real change is twice that. Without the refined run, what the guests add in the main method moved by a median 0.2% of the clean boundary's resistance, and by at most 3%, in 51 cells of 19 cases. A null test at copper's coherent twin was then 3.6% off, so without that run the margin is 7% at a boundary that reflects under a tenth.", "lab_check": "We found no usable measurement of what a known amount of an impurity adds to a boundary's resistance. On elemental metals' clean boundaries this method missed its lab check, as in earlier studies, since real polycrystals resisted up to several times as much.", "the_dilute_site": {"about": "In r²SCAN, PBEsol and RPBE, on r²SCAN's structures, scaled to each method's lattice, at a fixed length and at 0 K. A negative energy favours the boundary over the guest's lowest such site in the bulk. In 20 tests, twice the area moved such an energy by about 0.04 eV on average (3 to 6% of the mean size), and by 0.2 eV at most. The lab check above isn't of these energies.", "sort": "in place of Ru", "distance_from_the_boundary's_plane_A": 1.26, "segregation_energy_eV": {"r²SCAN": 0.17, "PBEsol": 0.03, "RPBE": 0.11}}, "by_coverage": [{"guests_per_nm2": 1.62, "guests'_spacing_along_their_rows_and_between_those_A": [8.4, 7.3], "doubts": ["Some of these results are doubtful; see the notes after them."], "results": {"r²SCAN": {"specific_resistance_fOhm_m2": 1.75, "conductance_per_fOhm_m2": 0.4042, "perfect_crystal's_ballistic_conductance_per_fOhm_m2": 1.39, "percent_of_channels_reflected": 70.9, "program's_estimate_of_the_k_sum's_error_in_the_conductance_percent": 0.9}, "PBEsol": {"specific_resistance_fOhm_m2": 1.66, "conductance_per_fOhm_m2": 0.4207, "perfect_crystal's_ballistic_conductance_per_fOhm_m2": 1.39, "percent_of_channels_reflected": 69.7, "program's_estimate_of_the_k_sum's_error_in_the_conductance_percent": 0.6}, "LAK": {"specific_resistance_fOhm_m2": 1.88, "conductance_per_fOhm_m2": 0.3837, "perfect_crystal's_ballistic_conductance_per_fOhm_m2": 1.39, "percent_of_channels_reflected": 72.3, "program's_estimate_of_the_k_sum's_error_in_the_conductance_percent": 0.9}}, "clean_boundary's_specific_resistance_fOhm_m2": {"r²SCAN": 1.5, "PBEsol": 1.5, "LAK": 1.53}, "added_resistance_fOhm_m2": {"r²SCAN": 0.25, "PBEsol": 0.16, "LAK": 0.36}, "added_as_percent_of_the_clean": {"r²SCAN": 17, "PBEsol": 11, "LAK": 23}, "agreement": "All 3 methods with a value have it raise the resistance, by 11% to 23%.", "in_r²SCAN": {"guest's_neighbours_within_1.25_times_its_shortest_bonds_A": {"Ru": [2.46, 2.79, 2.79, 2.79], "Al": [2.46, 2.55, 2.55, 2.55, 2.64, 2.64, 2.64]}, "widening_over_the_clean_boundary_A": -0.01, "grains'_slide_from_the_start_A": 0.0, "largest_change_in_a_distance_under_3.5_A_from_the_start_A": 0.01, "guest's_Bader_charge_e": -0.98}, "notes_on_the_results": {"doubts": ["The methods differ by more than twofold on what the guest adds, so its size is unsettled.", "In r²SCAN and PBEsol and LAK this cell or the clean one lacks the second, refined self-consistent run, so their difference is less sure."]}}, {"guests_per_nm2": 3.24, "guests'_spacing_along_their_rows_and_between_those_A": [4.2, 7.3], "doubts": ["Some of these results are doubtful; see the notes after them."], "results": {"r²SCAN": {"specific_resistance_fOhm_m2": 1.67, "conductance_per_fOhm_m2": 0.4188, "perfect_crystal's_ballistic_conductance_per_fOhm_m2": 1.39, "percent_of_channels_reflected": 69.8, "program's_estimate_of_the_k_sum's_error_in_the_conductance_percent": 0.9}, "PBEsol": {"specific_resistance_fOhm_m2": 1.57, "conductance_per_fOhm_m2": 0.4356, "perfect_crystal's_ballistic_conductance_per_fOhm_m2": 1.39, "percent_of_channels_reflected": 68.6, "program's_estimate_of_the_k_sum's_error_in_the_conductance_percent": 0.9}, "LAK": {"specific_resistance_fOhm_m2": 1.78, "conductance_per_fOhm_m2": 0.4004, "perfect_crystal's_ballistic_conductance_per_fOhm_m2": 1.39, "percent_of_channels_reflected": 71.2, "program's_estimate_of_the_k_sum's_error_in_the_conductance_percent": 0.9}}, "clean_boundary's_specific_resistance_fOhm_m2": {"r²SCAN": 1.5, "PBEsol": 1.5, "LAK": 1.53}, "added_resistance_fOhm_m2": {"r²SCAN": 0.16, "PBEsol": 0.08, "LAK": 0.25}, "added_as_percent_of_the_clean": {"r²SCAN": 11, "PBEsol": 5, "LAK": 16}, "agreement": "All 3 methods with a value have it raise the resistance, by 5% to 16%.", "in_r²SCAN": {"guest's_neighbours_within_1.25_times_its_shortest_bonds_A": {"Ru": [2.45, 2.79, 2.79, 2.8], "Al": [2.47, 2.54, 2.54, 2.54, 2.62, 2.7, 2.7]}, "widening_over_the_clean_boundary_A": -0.02, "grains'_slide_from_the_start_A": 0.08, "largest_change_in_a_distance_under_3.5_A_from_the_start_A": 0.06, "guest's_Bader_charge_e": -0.97}, "notes_on_the_results": {"doubts": ["The methods differ by more than twofold on what the guest adds, so its size is unsettled.", "In r²SCAN and PBEsol and LAK this cell or the clean one lacks the second, refined self-consistent run, so their difference is less sure."]}}, {"guests_per_nm2": 6.49, "guests'_spacing_along_their_rows_and_between_those_A": [4.2, 3.7], "doubts": ["Some of these results are doubtful; see the notes after them."], "results": {"r²SCAN": {"specific_resistance_fOhm_m2": 1.19, "conductance_per_fOhm_m2": 0.523, "perfect_crystal's_ballistic_conductance_per_fOhm_m2": 1.39, "percent_of_channels_reflected": 62.3, "program's_estimate_of_the_k_sum's_error_in_the_conductance_percent": 0.8}, "PBEsol": {"specific_resistance_fOhm_m2": 1.15, "conductance_per_fOhm_m2": 0.5333, "perfect_crystal's_ballistic_conductance_per_fOhm_m2": 1.39, "percent_of_channels_reflected": 61.6, "program's_estimate_of_the_k_sum's_error_in_the_conductance_percent": 0.8}, "LAK": {"specific_resistance_fOhm_m2": 1.22, "conductance_per_fOhm_m2": 0.5157, "perfect_crystal's_ballistic_conductance_per_fOhm_m2": 1.39, "percent_of_channels_reflected": 62.8, "program's_estimate_of_the_k_sum's_error_in_the_conductance_percent": 0.8}}, "clean_boundary's_specific_resistance_fOhm_m2": {"r²SCAN": 1.5, "PBEsol": 1.5, "LAK": 1.53}, "added_resistance_fOhm_m2": {"r²SCAN": -0.31, "PBEsol": -0.34, "LAK": -0.31}, "added_as_percent_of_the_clean": {"r²SCAN": -21, "PBEsol": -23, "LAK": -20}, "agreement": "All 3 methods with a value have it lower the resistance, by 20% to 23%.", "in_r²SCAN": {"guest's_neighbours_within_1.25_times_its_shortest_bonds_A": {"Ru": [2.42, 2.78, 2.78, 2.78], "Al": [2.46, 2.54, 2.54, 2.54, 2.74, 2.74, 2.74]}, "widening_over_the_clean_boundary_A": -0.06, "grains'_slide_from_the_start_A": 0.01, "largest_change_in_a_distance_under_3.5_A_from_the_start_A": 0.07, "guest's_Bader_charge_e": -0.92}, "notes_on_the_results": {"doubts": ["In r²SCAN and PBEsol and LAK this cell or the clean one lacks the second, refined self-consistent run, so their difference is less sure."]}}], "the_boundary": {"about": "In r²SCAN, for the clean boundary in the periodic bicrystal. A bond joins unlike atoms within 3.23 Å. An atom is disturbed if its neighbours lie, as a root mean square, over a tenth of the shortest bond from their places in either grain.", "lattice_constants_A": [2.983, 2.983, 2.983], "energy_J_m2": 1.557, "excess_volume_A3_per_A2": 0.43, "repeat's_area_A2": 15.4, "the_boundary's_plane_is": "a mirror", "disturbed_atoms_per_nm2": 32.4, "net_bonds_missing_per_nm2": 13.0, "shortest_distances_A": {"bicrystal": {"Al–Al": 2.92, "Al–Ru": 2.49, "Ru–Ru": 2.32}, "bulk": {"Al–Al": 2.98, "Al–Ru": 2.58, "Ru–Ru": 2.98}}}, "structure_at_6.49_guests_per_nm2": {"guest's_place_among_the_atoms_between_counted_from_0": 9, "repeat_in_the_plane_A": [[4.2186, 0.0, 0.0], [2.1093, 3.6535, 0.0]], "lower_crystal": {"fills_the_heights_below_A": 3.223, "vectors_A": [[-2.1093, 3.6535, 0.0], [-4.2186, 0.0, 0.0], [-2.1093, 1.2178, 1.7223]], "atoms_A": [["Ru", 2.107, 0.003, 6.237], ["Al", 2.107, 0.003, 8.821]]}, "atoms_between_A": [["Al", 2.107, 0.003, 3.649], ["Ru", 2.107, 2.439, 4.511], ["Al", 4.217, 1.221, 5.393], ["Ru", 2.108, 0.003, 6.219], ["Al", 2.108, 2.439, 7.121], ["Ru", 4.217, 1.221, 7.988], ["Al", 2.108, 0.003, 8.728], ["Ru", 2.108, 2.439, 9.846], ["Al", 4.217, 1.221, 10.483], ["Cu", 2.108, 0.003, 11.189], ["Al", 2.108, 2.439, 12.446], ["Ru", 2.109, 0.003, 13.611], ["Al", 4.219, 1.221, 14.394], ["Ru", 2.109, 2.439, 15.089], ["Al", 2.109, 0.003, 16.152], ["Ru", 4.219, 1.221, 16.933], ["Al", 2.11, 2.439, 17.768], ["Ru", 2.11, 0.003, 18.679], ["Al", 4.219, 1.221, 19.514], ["Ru", 2.11, 2.439, 20.383], ["Al", 2.11, 0.003, 21.257]], "upper_crystal": {"fills_the_heights_above_A": 21.677, "vectors_A": [[2.1093, -3.6535, 0.0], [4.2186, 0.0, 0.0], [2.1093, -1.2178, 1.7223]], "atoms_A": [["Ru", 2.11, 0.003, 18.663], ["Al", 2.11, 0.003, 21.247]]}}, "notes_on_the_results": {"doubts": ["In r²SCAN the guest hardly binds to this boundary, if at all, so it wouldn't gather there. Its site lies 1.3 Å from the plane."]}, "run_times": ["r²SCAN relaxation between two leads, in our DFT code, 2 runs (37 atoms): 12 to 145 s each on 16 vCPUs (AMD EPYC, Intel Xeon).", "r²SCAN relaxation of a bicrystal and its third vector, in our DFT code, 2 runs (112 atoms): 30 to 88 s each on 32 vCPUs (Intel Xeon).", "r²SCAN relaxation between two leads, in our DFT code, 2 runs (74 to 148 atoms): 69 to 151 s each on 32 vCPUs (AMD EPYC, Intel Xeon).", "r²SCAN transmission in our DFT code, 2 runs (110 to 220 atoms): 613 to 4,067 s each on 32 vCPUs (AMD EPYC, Intel Xeon).", "PBEsol transmission in our DFT code, 2 runs (110 to 220 atoms): 1,004 to 2,721 s each on 32 vCPUs (Intel Xeon).", "LAK transmission in our DFT code, 2 runs (110 to 220 atoms): 2,109 to 3,582 s each on 32 vCPUs (AMD EPYC, Intel Xeon).", "r²SCAN transmission in our DFT code, 2 runs (55 atoms): 186 to 3,488 s each on 16 vCPUs (Intel Xeon).", "PBEsol transmission in our DFT code, 2 runs (55 atoms): 139 to 858 s each on 16 vCPUs (Intel Xeon, Intel Xeon 6975P-C).", "LAK transmission in our DFT code, 2 runs (55 atoms): 338 to 1,208 s each on 16 vCPUs (Intel Xeon).", "r²SCAN relaxation of a bicrystal and its third vector, in our DFT code, 4 runs (28 to 56 atoms): 13 to 102 s each on 16 vCPUs (AMD EPYC, Intel Xeon)."]}